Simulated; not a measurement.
{"property": "hyperfine couplings of a paramagnetic defect, as ESR and ENDOR would see them", "host": "4H-SiC", "formula": "SiC", "defect": "vanadium (V, which isn't a vacancy) on a site of Si next to a vacancy of C", "symbol": "V_Si–v_C", "charge": 2, "spin_S": "1/2", "lies_on": "the hexagonal site of C and the quasi-cubic site of Si", "method": "Every coupling is calculated by DFT, and not measured, in the plane-wave PAW program VASP 6.6.1 (a patched build), with the tensors as in Szász, Hornos, Marsman and Gali (Phys. Rev. B 88, 075202). Each is under its method's name: the screened hybrid HSE06; DD-PBE0, an unscreened hybrid with a share of 1/ε∞ = 0.151 of exact exchange (with ε∞ from r²SCAN in our DFT code); the meta-GGA r²SCAN; or the GGA PBEsol. With less exact exchange a trapped carrier tends to spread further. The cell has 160 sites, on r²SCAN's lattice from our DFT code, with the Γ point alone, a cutoff of 400 eV and the PAW files C, Si_GW and V_pv. The starting structure and the spin came from an earlier search over sites, shapes and spins, in r²SCAN and HSE06 in our DFT code. HSE06 relaxed it at that spin, aiming at forces under 0.05 eV/Å. Each method was then made self-consistent at that one structure and spin, from HSE06's orbitals. To show the one k-point's error, which is probably smaller in the hybrids, PBEsol was also run on a 2×2×2 Monkhorst–Pack mesh. The contact term includes VASP's perturbative term for the core's polarisation at C and V, which VASP finds with a GGA's potential in every method. It leaves out the frozen core's polarisation at Si. The calculation is scalar-relativistic, with no spin–orbit coupling, and so has no g shift and no orbital term. It has no vibrations either. Nuclear spins, moments and abundances are from EasySpin's table, after Stone (IAEA INDC(NDS)-0658 and 0650). For V the quadrupole moment is from Stone's later table (INDC(NDS)-0833).", "lab_check": "For transition-metal guests' own nuclei, the method missed its check against 28 measured couplings: HSE06's median error in a coupling's size was 39%, with 8 within 30%. DD-PBE0's was 39%, r²SCAN's 51% and PBEsol's 48%. Even the 16 d³ and d⁵ ions of V to Fe, which have little orbital moment, were all too small in size in HSE06, by 30 to 57%. The 5 d⁷ and d⁸ ions of Co, Ni and Cu, whose orbital term is left out, were all too large, by 15 to 216%. For nuclei other than transition-metal guests' own, the method passed its check against 73 measured couplings of 45 centres: HSE06's median error in a coupling's size was 7%, with 65 within 30%. DD-PBE0's was 7%, r²SCAN's 10% and PBEsol's 19%. HSE06's median error in 16 measured quadrupole couplings' sizes was 8%, and 58 of 71 centres had the point group of their source's model. Signs weren't checked, and many of the measured values were read from abstracts or from others' tables. Another 8 measured centres have no finished calculation.", "known_error": "In tests in HSE06 on a few centres, the largest coupling of the atom with the most spin changed by up to 7% in a cell twice as large (5 centres, in SiC, AlN, Si₃N₄ and HfO₂), by up to 3% with a higher cutoff and finer grids (9 centres), and by under 1% when relaxed further (10). In the first two of those tests, weaker couplings changed by up to 11% and 6%. All of those were at the Γ point. For five more centres in smaller cells of InGaZnO₄, In₂O₃ and ZnO, three of them at a mean-value point, the higher cutoff and finer grids changed none by over 4%. In narrower gaps the spin reaches further, and the errors are larger: for Se⁺ in Si, in PBEsol, 512 sites on a mesh changed the nearest Si's coupling by about 20%, and a weaker one by over a factor of two. Each PAW file was tested on a few small radicals or free ions, against all-electron X2C in PySCF in the same functional, with the coupling's operator by our own code. Each isotope below has VASP's error in a for the worst test with s-like spin, and for the worst with pure p or d spin, whose a comes from polarisation alone, where there was such a test. Those errors are percentages of the all-electron HSE06 value, and a positive one lies on the side away from zero. With p or d spin, much of r²SCAN's and PBEsol's difference from HSE06 in a is this error in the core's treatment, so b and the atoms' spins compare the functionals more fairly. The field gradients weren't tested in that way. Quadrupole couplings of B, Zn, Ga, Ge and In may be somewhat off. Searching 61 defects again, with three times the random moves, found a lower state at 7 of their 183 stable charges (4%).", "definitions": "Couplings are for H = S·A·I, with the state's whole spin S, and include the sign of the isotope's magnetic moment. The isotropic part a is the contact term. The axial part b is half of the dipolar principal value of largest size, so an axial tensor has a + 2b along its axis and a − b across it. At g = 2, 28.0 MHz splits a line by 1 mT. Vzz is the electric field gradient's principal value of largest size, and η is |Vxx − Vyy|/|Vzz|. In the methods other than HSE06, b and Vzz are from the principal values whose axes lie nearest to HSE06's. An atom's spin is the net spin, in electrons, of all the space that is nearer to it than to any other atom, so a vacancy's is shared among its neighbours. The parts by angular momentum are those within its PAW sphere, which misses much of a diffuse orbital and can take in some of a neighbour's. Places are in Å from the defect's middle. They and the axes are in the Cartesian frame of the primitive cell below. A small v is a vacancy.", "notes": ["Spin lies in the d shell of V. Except in high-spin d⁵ and octahedral d³, the missing orbital term can change its couplings by up to a factor of three, or even their sign."], "structure_in_HSE06": {"in_words": "One V lies on a 4-fold site of Si, with 3 C at 1.93 to 2.06 Å. A 4-fold site of C is empty, 1.72 Å from the V.", "atoms_as_element_x_y_z_spin": ["V -0.73 -0.42 0.19 1.06", "C -2.40 0.45 -0.19 -0.05", "C -0.81 -2.31 -0.20 -0.05", "Si 2.37 -0.51 0.46 0.01", "Si 0.76 0.44 -2.19 -0.01", "Si 0.74 2.31 0.46 0.01", "C -0.81 -0.47 2.25 -0.01"]}, "spin_on_all_atoms_by_element": {"HSE06": {"C": -0.09, "Si": 0.03, "V": 1.06}, "DD-PBE0": {"C": -0.04, "Si": 0.06, "V": 0.99}, "r²SCAN": {"C": -0.04, "Si": 0.07, "V": 0.97}, "PBEsol": {"C": 0.04, "Si": 0.12, "V": 0.84}, "PBEsol on the mesh": {"C": 0.03, "Si": 0.12, "V": 0.84}}, "isotopes": {"⁵¹V": {"I": "7/2", "γ/2π_MHz/T": 11.213, "Q_barn": -0.052, "natural_abundance_percent": 99.75, "tests_on_radicals": {"with pure d spin": {"all_electron_a_in_HSE06_MHz": -278, "VASP's_error_percent": {"HSE06": 1, "PBEsol": 5}}}}, "²⁹Si": {"I": "1/2", "γ/2π_MHz/T": -8.465, "natural_abundance_percent": 4.6832, "tests_on_radicals": {"with s-like spin": {"all_electron_a_in_HSE06_MHz": -416, "VASP's_error_percent": {"HSE06": 1, "r²SCAN": -5, "PBEsol": 2}}, "with pure p spin": {"all_electron_a_in_HSE06_MHz": -145, "VASP's_error_percent": {"HSE06": 3, "r²SCAN": -15, "PBEsol": 8}}, "VASP's_error_in_b_in_HSE06_percent": -1}}, "¹³C": {"I": "1/2", "γ/2π_MHz/T": 10.708, "natural_abundance_percent": 1.07, "tests_on_radicals": {"with s-like spin": {"all_electron_a_in_HSE06_MHz": 288, "VASP's_error_percent": {"HSE06": 1, "r²SCAN": 9, "PBEsol": 5}}, "with pure p spin": {"all_electron_a_in_HSE06_MHz": 83.2, "VASP's_error_percent": {"HSE06": 5, "r²SCAN": 40, "PBEsol": 19}}, "VASP's_error_in_b_in_HSE06_percent": 3}}}, "about_the_shells": "No symmetry was imposed on the runs. The approximate point group has those of the crystal's operations that keep the nearby atoms within 0.07 Å (0.2 Å in a flexible network, if its bonds match), and the main spins and their couplings within 15%, in HSE06 or on a mesh if one was run. Spins and tensors are averaged over it, since the supercell and its k-point often have less symmetry than the defect. Where they split like nuclei by more than that, the group found is too low. A shell is the nuclei of one element that lie about as far from the defect's middle and whose principal values match within about 5% of the largest, by symmetry or by chance. Its values are their mean, and its place, neighbours and axis are those of one of them. Only the defect's own atoms, those with the most spin and the most strongly coupled are given, and none that lies nearly as close to the defect's image in the next cell. The values are for one frozen structure, whose spin can be gathered on fewer atoms than ESR finds. A real centre that hops or tunnels between like distortions shows their average, and one on another of the host's sites may differ.", "approximate_point_group": "Cs", "shells": [{"nucleus": "⁵¹V", "count": 1, "role": "the defect's own and the one with the most spin in HSE06", "place_Å": "-0.73 -0.42 0.19", "neighbours": "3 C at 1.93 to 2.06 Å", "spin_on_each_atom": {"HSE06": 1.061, "DD-PBE0": 0.989, "r²SCAN": 0.969, "PBEsol": 0.839, "PBEsol on the mesh": 0.843}, "spin_in_its_sphere_in_HSE06": {"s": 0.01, "p": 0.001, "d": 0.988}, "isotropic_a_MHz": {"HSE06": -64.3, "DD-PBE0": -56.3, "PBEsol": -42.0, "PBEsol on the mesh": -35.4}, "core's_part_of_a_in_HSE06_MHz": -252, "axial_b_MHz": {"HSE06": -82.6, "DD-PBE0": -77.2, "r²SCAN": -68.3, "PBEsol": -63.9, "PBEsol on the mesh": -63.7}, "principal_values_in_HSE06_MHz": [-229, 82.5, -46.0], "axis_of_b_in_HSE06": "-0.50 0.87 0.00", "quadrupole_coupling_eQVzz/h_MHz": {"HSE06": 6.46, "DD-PBE0": 5.74, "r²SCAN": 4.78, "PBEsol": 4.1, "PBEsol on the mesh": 4.19}, "η_in_HSE06": 0.07}, {"nucleus": "²⁹Si", "count": 1, "place_Å": "-2.35 -1.35 2.92", "from_the_nearest_atom_with_the_most_spin_Å": 3.31, "neighbours": "4 C at 1.88 to 1.91 Å", "spin_on_each_atom": {"HSE06": 0.009, "DD-PBE0": 0.009, "r²SCAN": 0.01, "PBEsol": 0.01, "PBEsol on the mesh": 0.01}, "spin_in_its_sphere_in_HSE06": {"s": 0.003, "p": 0.005}, "isotropic_a_MHz": {"HSE06": -26.6, "DD-PBE0": -27.7, "r²SCAN": -29.8, "PBEsol": -28.9, "PBEsol on the mesh": -26.4}, "axial_b_MHz": {"HSE06": -2.05, "DD-PBE0": -2.02, "r²SCAN": -2.02, "PBEsol": -1.87, "PBEsol on the mesh": -2.06}, "principal_values_in_HSE06_MHz": [-30.7, -24.6, -24.4], "axis_of_b_in_HSE06": "0.78 0.45 -0.43"}, {"nucleus": "¹³C", "count": 2, "place_Å": "-2.40 0.45 -0.19", "from_the_nearest_atom_with_the_most_spin_Å": 1.93, "neighbours": "3 Si at 1.88 to 1.90 Å and 1 V at 1.93 Å", "spin_on_each_atom": {"HSE06": -0.046, "DD-PBE0": -0.034, "r²SCAN": -0.037, "PBEsol": -0.017, "PBEsol on the mesh": -0.017}, "spin_in_its_sphere_in_HSE06": {"s": -0.004, "p": -0.033}, "isotropic_a_MHz": {"HSE06": -20.9, "DD-PBE0": -16.1, "r²SCAN": -17.5, "PBEsol": -10.6, "PBEsol on the mesh": -11.6}, "core's_part_of_a_in_HSE06_MHz": 6.55, "axial_b_MHz": {"HSE06": -2.55, "DD-PBE0": -1.79, "r²SCAN": -2.2, "PBEsol": -1.13, "PBEsol on the mesh": -1.33}, "principal_values_in_HSE06_MHz": [-26.0, -20.2, -16.6], "axis_of_b_in_HSE06": "0.63 -0.45 0.63"}, {"nucleus": "¹³C", "count": 1, "place_Å": "-0.81 -0.47 2.25", "from_the_nearest_atom_with_the_most_spin_Å": 2.06, "neighbours": "3 Si at 1.89 to 1.90 Å and 1 V at 2.06 Å", "spin_on_each_atom": {"HSE06": -0.015, "DD-PBE0": -0.008, "r²SCAN": -0.006, "PBEsol": 0.0, "PBEsol on the mesh": 0.001}, "spin_in_its_sphere_in_HSE06": {"s": -0.004, "p": -0.019}, "isotropic_a_MHz": {"HSE06": -24.3, "DD-PBE0": -20.1, "r²SCAN": -17.4, "PBEsol": -15.2, "PBEsol on the mesh": -15.3}, "core's_part_of_a_in_HSE06_MHz": 3.26, "axial_b_MHz": {"HSE06": 1.57, "DD-PBE0": 1.41, "r²SCAN": 1.37, "PBEsol": 1.41, "PBEsol on the mesh": 1.44}, "principal_values_in_HSE06_MHz": [-26.0, -25.8, -21.1], "axis_of_b_in_HSE06": "0.86 0.50 -0.10"}, {"nucleus": "²⁹Si", "count": 2, "place_Å": "0.73 -3.16 0.46", "from_the_nearest_atom_with_the_most_spin_Å": 3.11, "neighbours": "4 C at 1.87 to 1.89 Å", "spin_on_each_atom": {"HSE06": 0.006, "DD-PBE0": 0.007, "r²SCAN": 0.007, "PBEsol": 0.007, "PBEsol on the mesh": 0.007}, "spin_in_its_sphere_in_HSE06": {"s": 0.002, "p": 0.004}, "isotropic_a_MHz": {"HSE06": -19.0, "DD-PBE0": -18.6, "r²SCAN": -19.8, "PBEsol": -17.3, "PBEsol on the mesh": -14.1}, "axial_b_MHz": {"HSE06": -1.36, "DD-PBE0": -1.42, "r²SCAN": -1.46, "PBEsol": -1.45, "PBEsol on the mesh": -1.56}, "principal_values_in_HSE06_MHz": [-21.8, -18.0, -17.3], "axis_of_b_in_HSE06": "0.87 -0.43 0.22"}, {"nucleus": "²⁹Si", "count": 1, "place_Å": "0.76 0.44 -2.19", "from_the_nearest_atom_with_the_most_spin_Å": 2.94, "neighbours": "3 C at 1.84 to 1.86 Å", "spin_on_each_atom": {"HSE06": -0.01, "DD-PBE0": -0.001, "r²SCAN": 0.007, "PBEsol": 0.025, "PBEsol on the mesh": 0.024}, "spin_in_its_sphere_in_HSE06": {"s": -0.002, "p": -0.006, "d": 0.001}, "isotropic_a_MHz": {"HSE06": 15.3, "DD-PBE0": 14.2, "r²SCAN": 12.7, "PBEsol": 3.97, "PBEsol on the mesh": 3.5}, "axial_b_MHz": {"HSE06": 1.58, "DD-PBE0": 0.85, "r²SCAN": -0.98, "PBEsol": -2.67, "PBEsol on the mesh": -2.54}, "principal_values_in_HSE06_MHz": [18.5, 14.1, 13.4], "axis_of_b_in_HSE06": "-0.22 -0.13 0.97"}, {"nucleus": "¹³C", "count": 1, "place_Å": "-0.81 -0.47 -2.65", "from_the_nearest_atom_with_the_most_spin_Å": 2.85, "neighbours": "4 Si at 1.86 to 1.97 Å", "spin_on_each_atom": {"HSE06": 0.017, "DD-PBE0": 0.021, "r²SCAN": 0.026, "PBEsol": 0.031, "PBEsol on the mesh": 0.03}, "spin_in_its_sphere_in_HSE06": {"s": 0.002, "p": 0.009}, "isotropic_a_MHz": {"HSE06": 9.1, "DD-PBE0": 11.1, "r²SCAN": 17.0, "PBEsol": 15.8, "PBEsol on the mesh": 15.0}, "core's_part_of_a_in_HSE06_MHz": -1.77, "axial_b_MHz": {"HSE06": 2.59, "DD-PBE0": 2.85, "r²SCAN": 3.31, "PBEsol": 3.43, "PBEsol on the mesh": 3.33}, "principal_values_in_HSE06_MHz": [14.3, 7.11, 5.92], "axis_of_b_in_HSE06": "0.41 0.24 0.88"}, {"nucleus": "²⁹Si", "count": 2, "place_Å": "0.71 -1.35 2.93", "from_the_nearest_atom_with_the_most_spin_Å": 3.23, "neighbours": "4 C at 1.88 to 1.90 Å", "spin_on_each_atom": {"HSE06": 0.004, "DD-PBE0": 0.005, "r²SCAN": 0.005, "PBEsol": 0.006, "PBEsol on the mesh": 0.006}, "spin_in_its_sphere_in_HSE06": {"s": 0.001, "p": 0.002}, "isotropic_a_MHz": {"HSE06": -11.8, "DD-PBE0": -12.4, "r²SCAN": -13.7, "PBEsol": -13.0, "PBEsol on the mesh": -13.7}, "axial_b_MHz": {"HSE06": -0.88, "DD-PBE0": -0.9, "r²SCAN": -0.9, "PBEsol": -0.92, "PBEsol on the mesh": -0.87}, "principal_values_in_HSE06_MHz": [-13.5, -11.2, -10.5], "axis_of_b_in_HSE06": "-0.43 0.68 -0.59"}], "agreement_between_methods": {"about": "Each is against HSE06. The overlap is 1 − Σ|s − s′|/Σ(|s| + |s′|) over all atoms, and is 1 where their spins are the same. The counts and the mean are over the shells above that have a principal value of 5 MHz or more in HSE06, and the mean is of the changes' sizes, in the principal value whose axis lies nearest to that of HSE06's largest.", "DD-PBE0": {"overlap_of_the_atoms'_spins": 0.94, "shells_with_the_same_sign_of_a": "8 of 8", "same_strongest_shell": true, "mean_change_in_the_largest_principal_value_percent": 11}, "r²SCAN": {"overlap_of_the_atoms'_spins": 0.92, "shells_with_the_same_sign_of_a": "7 of 8", "same_strongest_shell": true, "mean_change_in_the_largest_principal_value_percent": 27}, "PBEsol": {"overlap_of_the_atoms'_spins": 0.82, "shells_with_the_same_sign_of_a": "8 of 8", "same_strongest_shell": true, "mean_change_in_the_largest_principal_value_percent": 37}}, "host_crystal": {"space_group": "P6_3mc", "primitive_cell_Å": ["3.0779 0.0000 0.0000", "-1.5390 2.6655 0.0000", "0.0000 0.0000 10.0772"], "supercell_matrix": [[0, 4, 0], [2, -1, -1], [-5, -2, 0]], "nearest_image_Å": 12.3}, "run_times": ["a rough start in PBEsol or PBEsol+U, an HSE06 relaxation, and the couplings in HSE06 and then in the three other methods, and in PBEsol on a mesh, in VASP (159 atoms): 9,089 s on 16 vCPUs (AMD EPYC)."]}